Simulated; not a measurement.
{"formula": "CaTi2F10", "space_group": "C2", "property": "piezoelectric response", "method": {"name": "r²SCAN, from the Berry phases and stresses of strained cells, the Born charges and the vibrations at Γ, at 0 K", "program": "dft", "known_error": "In our tests of r²SCAN on three crystals like wurtzite, d₃₃ was 2 to 20% from the measured one, and a soft crystal's coefficients, or those whose electrons' and atoms' parts largely cancel, can be much further off."}, "notes": ["The remaining notes are on the crystal's structure and ground state.", "The gap of a halide in r²SCAN is typically 25 to 35% too narrow, by our tests."], "structure": {"cell": {"a": 9.067, "b": 6.547, "c": 7.738, "beta": 117.09}, "sites": [["Ca", "2a", 0, 0, 0], ["Ti", "4c", 0.0096, 0.4609, 0.258], ["F", "2a", 0, 0.3993, 0], ["F", "2b", 0, 0.5029, 0.5], ["F", "4c", 0.0189, 0.7309, 0.1954], ["F", "4c", 0.0181, 0.181, 0.7515], ["F", "4c", 0.2275, 0.44, 0.3844], ["F", "4c", 0.2238, 0.4902, 0.862]], "relaxed_in": "r²SCAN", "starting_structure": "a calculated one from the Materials Project"}, "values": {"largest_longitudinal_e_C_per_m2": null, "largest_longitudinal_d_pC_per_N": null, "largest_shear_d_pC_per_N": null, "size_of_hydrostatic_d_pC_per_N": null, "largest_longitudinal_g_mV_m_per_N": null, "largest_thickness_coupling_k2_percent": null, "largest_shear_thickness_coupling_k2_percent": null, "largest_clamped_film_e31f_C_per_m2": null, "largest_harvesting_figure_GPa": null, "e_C_per_m2": null, "d_pC_per_N": null}, "ground_state": {"method": "r²SCAN", "program": "dft", "energy_above_hull_meV_per_atom": 38, "magnetic_order": "none"}, "notes_on_the_results": {"notes": ["No reliable coefficients were found. The lowest vibration at Γ has a frequency of 7i cm⁻¹, which is within its error of zero, so the calculation can't tell whether the crystal would distort. That vibration's kinetic energy is 100% F.", "The remaining notes are on the crystal's structure and ground state.", "The crystal lies 38 meV per atom above another structure of this formula, one from our own calculations in space group Pban."]}, "run_times": {"this_property": ["r²SCAN DFPT Γ-point phonons, permittivity and Born charges with their ground state (13 atoms, 48 k-points, further k-points of its own for the field's response): 32 s on 16 vCPUs (Intel Xeon)."]}}